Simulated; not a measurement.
{"formula": "Cu2(C10H2O8)(C4H4N2)·6H2O", "space_group": "P-1", "property": "a calculation that gave no result", "of": {"calculation": "magnetocrystalline anisotropy", "settings": {"functional": "r2SCAN", "self-consistent": false}}, "method": {"name": "magnetocrystalline anisotropy, for the crystal as relaxed in r²SCAN+rVV10", "program": "dft"}, "notes": ["The remaining notes are on the crystal's structure and ground state.", "r²SCAN binds monovalent Cu in oxides too weakly against divalent Cu and the metal, by about 0.1 eV for each Cu atom in our test against measurement. So it makes Cu₂O unstable against CuO and Cu, though the real one is stable.", "Without a U, the gap in r²SCAN+rVV10 of a compound with moments on an open d shell can be several times too narrow.", "r²SCAN+rVV10 can choose the wrong magnetic order, or give one to a crystal that really has none."], "structure": {"cell": {"a": 7.175, "b": 8.08, "c": 9.041, "alpha": 72.38, "beta": 78.34, "gamma": 66.54}, "sites": [["N", "2i", 0.0986, 0.0697, 0.0668], ["H", "2i", -0.005, 0.3162, 0.8967], ["H", "2i", 0.1833, 0.8143, 0.2277], ["H", "2i", 0.164, 0.4936, 0.4839], ["H", "2i", 0.173, -0.0031, 0.6091], ["H", "2i", 0.2398, 0.156, 0.4986], ["H", "2i", 0.2846, 0.3826, 0.9181], ["H", "2i", 0.4729, 0.2929, 0.0271], ["H", "2i", 0.4353, 0.0739, 0.6952], ["H", "2i", 0.4765, 0.146, 0.8247], ["Cu", "2i", 0.2159, 0.1738, 0.1781], ["C", "2i", 0.0032, 0.8248, 0.0577], ["C", "2i", 0.1021, 0.8958, 0.1253], ["C", "2i", 0.1468, 0.6521, 0.7054], ["C", "2i", 0.3113, 0.4967, 0.4916], ["C", "2i", 0.3329, 0.5757, 0.6008], ["C", "2i", 0.4497, 0.3382, 0.2726], ["C", "2i", 0.4766, 0.4206, 0.3906], ["O", "2i", 0.0311, 0.8202, 0.6582], ["O", "2i", 0.1024, 0.5458, 0.828], ["O", "2i", 0.2363, 0.0842, 0.6064], ["O", "2i", 0.2905, 0.2945, 0.3001], ["O", "2i", 0.381, 0.2631, 0.9779], ["O", "2i", 0.4227, 0.6798, 0.843], ["O", "2i", 0.4568, 0.9164, 0.2595]], "relaxed_in": "r²SCAN+rVV10", "starting_structure": "a measured one from the Crystallography Open Database"}, "ground_state": {"method": "r²SCAN+rVV10", "program": "dft", "energy_above_hull_meV_per_atom": 152, "magnetic_order": "antiferromagnetic"}, "notes_on_the_results": {"notes": ["The anisotropy is not settled, since second variation couldn't be solved, and self-consistent runs alone aren't made for an order of so low a symmetry. The finest k-mesh has 24 points, with a smearing of 0.05 eV."]}, "run_times": {"this_calculation": ["r²SCAN single point with force-theorem magnetic anisotropy, stopped by an error (50 atoms, 24 k-points, spin-polarised): 2.3 min on 16 vCPUs (AMD EPYC).", "r²SCAN single point (50 atoms, 24 k-points, spin-polarised): 58 s on 16 vCPUs (AMD EPYC).", "pymatgen, Ewald sums of magnetic dipoles: 1 s on 4 vCPUs (AMD EPYC).", "Together these used 53 vCPU-minutes."]}}